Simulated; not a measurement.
{"formula": "LaAg4Al8", "space_group": "I4/mmm", "property": "electric field gradients and quadrupole couplings", "method": {"name": "r²SCAN", "program": "dft", "known_error": "In our tests on 74 crystals, 83 quadrupole couplings of various elements lay typically 10% from the measured ones, and within 25% four times in five, though small ones can be far off."}, "notes": ["The gradients are for atoms at rest. Vzz is the tensor's principal value of largest size. A coupling is the size of eQVzz/h, for the isotope's tabulated quadrupole moment Q (Stone, IAEA, INDC(NDS)-0833, 2021). A site's number counts its element's sites in the structure's order."], "caution": "Some of these results are doubtful; see the notes after them.", "values": {"sites": {"La": {"Vzz_1e21_V_per_m2": 1.72, "asymmetry": 0.0, "isotope": "139La", "quadrupole_coupling_size_MHz": 8.57, "highest_NQR_line_MHz": 1.84}, "Ag": {"Vzz_1e21_V_per_m2": 2.06, "asymmetry": 0.96}, "Al1": {"Vzz_1e21_V_per_m2": 2.05, "asymmetry": 0.75, "Vzz_axis": "along c", "isotope": "27Al", "quadrupole_coupling_size_MHz": 7.27, "highest_NQR_line_MHz": 2.01}, "Al2": {"Vzz_1e21_V_per_m2": 1.15, "asymmetry": 0.01, "Vzz_axis": "at right angles to c", "isotope": "27Al", "quadrupole_coupling_size_MHz": 4.08, "highest_NQR_line_MHz": 1.22}}}, "structure": {"cell": {"a": 9.188, "c": 5.499}, "sites": [["La", "2a", 0, 0, 0], ["Ag", "8f", 0.25, 0.25, 0.25], ["Al", "8i", 0.3552, 0, 0], ["Al", "8j", 0.2797, 0.5, 0]], "relaxed_in": "r²SCAN", "starting_structure": "a guess, made by putting other elements into another crystal's structure, and relaxing or resizing it with learned potentials"}, "ground_state": {"method": "r²SCAN", "program": "dft", "energy_above_hull_meV_per_atom": 15, "magnetic_order": "none"}, "notes_on_the_results": {"notes": ["By Löwdin's projections, Al1's p orbital along the axis of Vzz holds 0.66 electrons, and the two across it 0.81 each on average; Al2's p orbital along the axis of Vzz holds 0.69 electrons, and the two across it 0.84 each on average. These counts move charge from anions to cations, so they compare only between sites with like neighbours, and to about 0.03 electron. In our tests an imbalance of under 0.2 electron followed the gradient poorly.", "At La and Ag, a coarser mesh of k-points may change the gradient by up to a quarter, or by 0.04 × 10²¹ V/m² where it is small.", "Where the asymmetry is near 1, Vzz's sign and axis say little."]}, "run_times": {"this_property": ["r²SCAN single point with electric field gradients (13 atoms, 864 k-points): 9 s on 16 vCPUs (AMD EPYC).", "r²SCAN single point with electric field gradients (13 atoms, 384 k-points): 15 s on 4 vCPUs (AMD EPYC).", "r²SCAN single point (13 atoms, 384 k-points): 22 s on 4 vCPUs (AMD EPYC).", "Together these used 4.9 vCPU-minutes."]}}